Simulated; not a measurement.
{"formula": "AuIn8Sn2", "space_group": "C2/m", "property": "optical response and colour of a metal", "method": {"name": "r²SCAN", "program": "dft", "known_error": "In our tests on 21 metals, its reflectance near 633 nm missed the measured one by 4 percentage points in the median, but by 19 to 28 in copper, TiN and AuAl₂, and in an earlier test by 38 in VN."}, "notes": ["The spectrum is that of independent particles, without local fields or spin–orbit coupling. The free electrons' damping isn't calculated, but taken as 0.1 eV. The transitions between bands are smeared by 0.1 eV, and their lifetimes, which would smooth peaks and dips, are left out.", "A reflectance is a flat surface's at normal incidence, and the colour is that of its mirror reflection in daylight. They and ε are means over polarisations. The film is free-standing and has that mean ε, and the sunlight is AM1.5G. The sphere is far smaller than the wavelength, and a value for a range is a mean over photon energy.", "The lowest plasmon is taken as the first energy at which ε₁ rises through zero with an ε₂ under 2, or under 5 if that zero is sharp. The strongest peak of energy loss can lie far higher. Over 8 eV ε₁ often grazes zero, so the plasmon can be many eV wide, and another zero could have counted. Its energy hasn't been tested against measurement.", "The remaining notes are on the crystal's structure and ground state.", "r²SCAN puts grey tin, the reference for Sn, about 0.1 eV per atom too far below white tin, the metal (against the real difference in Mehl et al., arXiv:2010.07168). So a metal's formation energy can be about 0.1 eV too high for each Sn atom, as our fit to measured intermetallics also finds, with a wide scatter. That changes its energy above the hull only where elemental Sn is a competing phase."], "values": {"unscreened_plasma_energy_of_free_electrons_eV": 6.39, "least_unscreened_plasma_energy_over_polarisations_eV": 5.34, "polarisation_of_plasmon_and_onset": "in the direction in which the crystal conducts best", "lowest_plasmon_eV": 11.42, "interband_onset_eV": null, "reflectance_percent": {"450 nm": 84, "550 nm": 83, "633 nm": 83, "650 nm": 83}, "permittivity_at_633_nm": {"ε1": -33, "ε2": 23}, "interband_ε2": {"0.5 eV": 182, "0.75 eV": 112, "1 eV": 73, "1.25 eV": 48, "1.5 eV": 38, "2 eV": 22, "3 eV": 7.0, "5 eV": 1.8}, "plasmonic_quality_−ε1/ε2_at_633_nm": 1.4, "colour_CIELAB": {"L*": 93, "a*": 0, "b*": -1, "C*": 1}, "sunlight_absorbed_by_an_opaque_piece_percent": 16, "daylight_through_a_10_nm_film_percent": 14, "width_of_hyperbolic_range_eV": 0.0, "absorption_of_a_small_sphere_in_water_um2_per_um3": {"400 to 700 nm": 5.8, "700 to 1350 nm": 1.6}, "mean_interband_ε2_from_800_to_2500_nm": 82}, "structure": {"cell": {"a": 17.361, "b": 5.166, "c": 6.716, "beta": 104.67}, "sites": [["Au", "2a", 0, 0, 0], ["In", "4i", 0.1137, 0, 0.7655], ["In", "4i", 0.1565, 0, 0.2863], ["In", "4i", 0.2969, 0, 0.9378], ["In", "4i", 0.5038, 0, 0.7712], ["Sn", "4i", 0.3462, 0, 0.4509]], "relaxed_in": "r²SCAN", "starting_structure": "a calculated one from the Alexandria database"}, "ground_state": {"method": "r²SCAN", "program": "dft", "energy_above_hull_meV_per_atom": 81, "magnetic_order": "none"}, "notes_on_the_results": {"notes": ["The free electrons' plasma energy is 6.39 eV (7.3 along b, 6.4 at 16° from c and 5.3 at 31° from a). The plasmon is given for light polarised in the direction in which the crystal conducts best. With the transitions between bands, the lowest plasmon lies at 11.42 eV, where that polarisation's ε₁ rises through zero and ε₂, with the free electrons' part, is 0.31.", "For light polarised in the direction in which the crystal conducts best, the ε₂ of the transitions between bands is already over 1 at 0.3 eV, the lowest energy that is looked at, so no onset is given. A clear window, in which it stays under 1 just above the plasmon, is looked for only where the plasmon lies under 5 eV.", "At 633 nm, by axis, ε is −37 + 16i along b, −36 + 26i at 37° from c and −26 + 28i at 51° from a. Depending on the polarisation, the reflectance runs from 78 to 88%, a contrast of 11 points by the unrounded values.", "The absorption of a small sphere of it in water has no strong, clear peak between 0.5 and 5 eV, but rises to 144 μm² per μm³ by 5 eV. The sphere's plasmon needs ε₁ near −3.5 and a small ε₂."]}, "run_times": {"this_property": ["r²SCAN single point with independent-particle optics (11 atoms, 200 k-points, 100-point k-mesh for the optics, 157 bands, k·p interpolation between the k-points): 48 s on 16 vCPUs (AMD EPYC)."]}}